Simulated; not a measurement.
{"material": "amorphous Al₀.₉Si₀.₁O₁.₅₅ on monolayer WS₂", "family": "amorphous insulators on monolayer channels", "design": {"channel": "WS2", "host": "Al", "guest": "Si", "share": 0.1, "nitrogen": 0}, "what": "one periodic stack of amorphous Al₀.₉Si₀.₁O₁.₅₅ and monolayer WS₂, with two interfaces", "formula": "Al48W12H8O86S24Si5", "method": "A stack is periodic, with one perfect trigonal prismatic sheet of 12 formula units between the two faces of a film of the insulator. The film was melted and quenched alone by the learned potential PET-MAD, with every mass set to 25 u, and four hydrogens on each face, which extra anions balance (two H₂O in an oxide). Restraints kept it within 21 Å, the anions apart, and each hydrogen on an anion near its face. That potential, with D3's dispersion, laid the sheet on the film and set the stack's height. Then r²SCAN+rVV10 relaxed its atoms for up to about eight steps at Γ, and r²SCAN at one other k-point lined up the sheet and the film's middle by the potentials at their atoms. The insulator's edges are medians over 6 cells of the glass alone, which PET-MAD quenched and r²SCAN relaxed. They are from PBE0 with 1/ε∞ of exact exchange, in one snapshot of PET-MAD's zero-point and 300 K vibrations. The sheet is cut from the 2H crystal, as r²SCAN+rVV10 relaxes that. Its edges are the free sheet's in HSE06, each moved as spin–orbit coupling moves r²SCAN's. The code is our DFT code, but for the crystal, the spin–orbit shifts and the glass's ε∞, which are VASP's.", "check_against_measurements": {"summary": "This method failed its check, against 20 barriers for holes by photoemission on MoS₂ and WS₂ of one or more layers. A change of insulator was 1.31 eV off (root mean square), where 0.5 was allowed and predicting no change gives 1.28. The values were 1.0 eV off, and the worst, one each of TiO₂ and ZnO, 2.5 eV. Three changes of channel on silica were 0.95 eV off, against 0.57. Six conduction edges by internal photoemission were from 0.4 eV too low to 1.4 eV too high. These figures are from before hydrogen was tethered to the anions in the melt. The channel's gap, which the barrier for electrons subtracts, is unchecked, as are the density, the permittivity and the bonds.", "properties": {}}, "caveats": ["The barriers rest on the dipoles of the film's faces, which the potential and the assumed amount of hydrogen set, and the standard errors leave that out. The potential feels no long-range field, and nothing keeps a film unpolarised. So a stack's barriers are for the film's middle, between faces whose own can differ by 2 eV. An insulator that is grown on a sheet may meet it quite differently, and its screening of the sheet's gap isn't included.", "A stack has a gap if r²SCAN gives it over 0.3 eV at its one k-point. The others are averaged in, and the mean is unsound if they are the majority.", "By our own rule, a cell is partly crystallised if its cations' strongest Bragg peak is over half a perfect crystal's. Glassy ones have 0.15 to 0.4 of it, and some lie between.", "The hybrid's gaps of these glasses can miss those of real films by about 2 eV either way. Silica's is 9.9 eV against a measured 8.9 (Afanas'ev and Stesmans, 2000).", "The quick quench leaves defects in some films, such as molecules of water, or silicon with under four anions."], "against_photoemission": "This very pair wasn't compared. In the check's Al₂O₃ on monolayer WS₂, the barrier for holes is 0.32 eV above one group's measured value. This design may miss by another amount.", "this_stack": {"electron_barrier_ev": 1.443, "hole_barrier_ev": 3.968, "r2scan_gap_at_one_k_point_ev": 2.492}, "mean_of_all_stacks": {"electron_barrier_ev": 1.955, "hole_barrier_ev": 3.457, "percent_with_a_gap": 93.75}, "partly_crystallised": false, "strongest_bragg_peak_of_the_cations": 0.253, "closest_pair_across_without_hydrogen": {"atoms": "S–O", "angstrom": 2.93}, "hydrogens_on_no_anion": 0, "oxygens_with_two_or_more_hydrogens": 1, "silicons_with_under_four_anions": 0, "quench_ps": 14.1, "structure_from_learned_potential": {"lattice_angstrom": [[10.97, 0.0, 0.0], [-5.485, 9.5, 0.0], [0.0, 0.0, 26.311]], "sites_fractional": [["W", 0.1467, 0.6756, 0.0638], ["S", 0.8127, 0.3414, 0.0052], ["S", 0.8143, 0.3435, 0.1237], ["W", 0.3128, 0.0091, 0.0637], ["S", 0.9801, 0.6755, 0.0044], ["S", 0.9812, 0.6778, 0.123], ["W", 0.1464, 0.1763, 0.0632], ["S", 0.8125, 0.843, 0.0047], ["S", 0.8141, 0.843, 0.1232], ["W", 0.314, 0.5092, 0.0639], ["S", 0.9785, 0.1755, 0.0049], ["S", 0.9803, 0.1761, 0.1234], ["W", 0.4802, 0.842, 0.0643], ["S", 0.1466, 0.5087, 0.0047], ["S", 0.1474, 0.51, 0.1232], ["W", 0.4802, 0.3426, 0.0641], ["S", 0.1469, 0.0093, 0.0038], ["S", 0.1448, 0.0099, 0.1219], ["W", 0.6463, 0.6754, 0.0641], ["S", 0.3144, 0.343, 0.0042], ["S", 0.3126, 0.3418, 0.1228], ["W", 0.8128, 0.0094, 0.0645], ["S", 0.4807, 0.6764, 0.0046], ["S", 0.4801, 0.6758, 0.1236], ["W", 0.6464, 0.176, 0.0651], ["S", 0.3139, 0.8424, 0.0046], ["S", 0.313, 0.8422, 0.1228], ["W", 0.8134, 0.5095, 0.0642], ["S", 0.4809, 0.1756, 0.0051], ["S", 0.4783, 0.175, 0.1237], ["W", 0.9799, 0.8427, 0.0633], ["S", 0.6469, 0.5091, 0.0048], ["S", 0.6468, 0.5094, 0.1236], ["W", 0.9803, 0.3425, 0.0642], ["S", 0.6457, 0.0105, 0.0061], ["S", 0.646, 0.0085, 0.124], ["Al", 0.6103, 0.4585, 0.3187], ["O", 0.1613, 0.9199, 0.5855], ["Al", 0.241, 0.129, 0.7926], ["O", 0.6369, 0.4378, 0.3919], ["O", 0.5979, 0.0462, 0.3207], ["Al", 0.4678, 0.1589, 0.5205], ["O", 0.9502, 0.5282, 0.5252], ["O", 0.2368, 0.6945, 0.7822], ["Al", 0.5006, 0.328, 0.7942], ["Al", 0.1963, 0.8535, 0.3607], ["Al", 0.6965, 0.8153, 0.2959], ["Al", 0.005, 0.1172, 0.3128], ["Al", 0.7937, 0.8487, 0.6859], ["O", 0.5121, 0.266, 0.6629], ["O", 0.2093, 0.1015, 0.4995], ["O", 0.3659, 0.4195, 0.245], ["O", 0.0132, 0.302, 0.7883], ["Si", 0.339, 0.6664, 0.7465], ["Al", 0.3563, 0.2664, 0.6808], ["O", 0.336, 0.4779, 0.5189], ["Al", 0.2779, 0.5205, 0.4622], ["O", 0.6067, 0.5116, 0.776], ["O", 0.0438, 0.3003, 0.6805], ["O", 0.8452, 0.7187, 0.3773], ["O", 0.8398, 0.1492, 0.6021], ["Al", 0.994, 0.7878, 0.6083], ["O", 0.4813, 0.2786, 0.3011], ["O", 0.6027, 0.4906, 0.5901], ["O", 0.5522, 0.7826, 0.3428], ["O", 0.7967, 0.604, 0.4729], ["O", 0.6439, 0.7435, 0.848], ["O", 0.992, 0.0933, 0.3835], ["O", 0.3996, 0.9493, 0.6292], ["O", 0.8932, 0.409, 0.6095], ["O", 0.9576, 0.8642, 0.6603], ["Al", 0.7999, 0.2676, 0.569], ["O", 0.2312, 0.9473, 0.2142], ["O", 0.2094, 0.3292, 0.4476], ["Si", 0.936, 0.66, 0.5051], ["O", 0.8803, 0.1616, 0.29], ["Al", 0.7137, 0.6061, 0.4196], ["Al", 0.1828, 0.0944, 0.5782], ["Al", 0.096, 0.2712, 0.3945], ["Si", 0.6198, 0.3022, 0.426], ["O", 0.7674, 0.3343, 0.4499], ["O", 0.0965, 0.0135, 0.7533], ["Al", 0.5278, 0.919, 0.3715], ["O", 0.3926, 0.1255, 0.815], ["O", 0.8043, 0.0052, 0.6913], ["O", 0.9268, 0.9069, 0.4587], ["O", 0.7357, 0.9839, 0.9038], ["O", 0.0102, 0.6493, 0.6318], ["O", 0.7873, 0.5104, 0.3062], ["Al", 0.1224, 0.9687, 0.692], ["Al", 0.892, 0.4811, 0.6703], ["O", 0.162, 0.3046, 0.3326], ["Al", 0.5299, 0.5728, 0.6237], ["O", 0.2275, 0.7065, 0.5615], ["O", 0.1604, 0.1176, 0.2838], ["O", 0.6767, 0.1697, 0.2354], ["Al", 0.1858, 0.9728, 0.2737], ["O", 0.7899, 0.2728, 0.6905], ["O", 0.9959, 0.3574, 0.401], ["Al", 0.2102, 0.4288, 0.654], ["O", 0.4896, 0.0581, 0.7222], ["Al", 0.3001, 0.8837, 0.5744], ["O", 0.6851, 0.8224, 0.5198], ["O", 0.0649, 0.8162, 0.3054], ["O", 0.5443, 0.1652, 0.3899], ["O", 0.006, 0.5368, 0.7251], ["O", 0.4448, 0.4104, 0.8442], ["Al", 0.854, 0.8632, 0.5212], ["O", 0.0087, 0.7642, 0.7938], ["Al", 0.9276, 0.6568, 0.3313], ["O", 0.1221, 0.5337, 0.4636], ["O", 0.6742, 0.9222, 0.2526], ["Al", 0.9393, 0.3846, 0.4674], ["Al", 0.5356, 0.5915, 0.8172], ["Al", 0.3115, 0.313, 0.2994], ["O", 0.4497, 0.4653, 0.3393], ["Si", 0.7185, 0.0773, 0.273], ["O", 0.8938, 0.7365, 0.5522], ["Al", 0.1198, 0.5411, 0.3947], ["Al", 0.578, 0.7757, 0.4697], ["Al", 0.8626, 0.1699, 0.6692], ["O", 0.6052, 0.9986, 0.8143], ["O", 0.5062, 0.2729, 0.471], ["O", 0.6258, 0.234, 0.5616], ["O", 0.9139, 0.2622, 0.5181], ["Al", 0.9701, 0.164, 0.5592], ["O", 0.1553, 0.244, 0.5648], ["Al", 0.4612, 0.6094, 0.369], ["O", 0.3809, 0.2063, 0.5677], ["O", 0.576, 0.6499, 0.4254], ["Al", 0.26, 0.2892, 0.5074], ["O", 0.6396, 0.637, 0.2788], ["O", 0.4087, 0.7923, 0.7046], ["Al", 0.6977, 0.9192, 0.8378], ["O", 0.3943, 0.711, 0.4875], ["O", 0.4606, 0.6705, 0.6014], ["Al", 0.7056, 0.5993, 0.7237], ["O", 0.3547, 0.2643, 0.7472], ["O", 0.8694, 0.9169, 0.3202], ["Al", 0.0578, 0.4058, 0.7372], ["O", 0.2355, 0.5217, 0.7131], ["O", 0.8063, 0.7769, 0.7448], ["O", 0.443, 0.6335, 0.7756], ["O", 0.6564, 0.6735, 0.6712], ["O", 0.0756, 0.6547, 0.366], ["Al", 0.9411, 0.911, 0.3849], ["Al", 0.0103, 0.1787, 0.8295], ["Al", 0.1071, 0.9488, 0.4633], ["O", 0.3455, 0.8613, 0.3977], ["O", 0.3954, 0.9719, 0.5145], ["Al", 0.0556, 0.5576, 0.5838], ["O", 0.2096, 0.1184, 0.6527], ["Al", 0.5256, 0.087, 0.7907], ["Al", 0.4904, 0.1357, 0.3264], ["O", 0.8845, 0.9898, 0.8176], ["O", 0.1228, 0.9384, 0.3971], ["O", 0.2986, 0.5735, 0.3947], ["O", 0.7429, 0.4775, 0.6959], ["O", 0.1681, 0.4856, 0.5985], ["Al", 0.1001, 0.7098, 0.7569], ["O", 0.5746, 0.9177, 0.4366], ["Si", 0.3819, 0.9191, 0.6891], ["Al", 0.6379, 0.2734, 0.7087], ["Al", 0.3254, 0.6097, 0.5601], ["O", 0.6252, 0.2759, 0.7757], ["O", 0.1713, 0.1871, 0.8378], ["O", 0.3663, 0.4172, 0.6529], ["O", 0.9442, 0.2083, 0.8878], ["O", 0.9667, 0.0019, 0.5612], ["Al", 0.399, 0.8671, 0.4625], ["O", 0.086, 0.7867, 0.4845], ["Al", 0.5481, 0.3195, 0.5986], ["Al", 0.9415, 0.8778, 0.7877], ["O", 0.3206, 0.9903, 0.3181], ["O", 0.2108, 0.8684, 0.7065], ["H", 0.7446, 0.2687, 0.2336], ["H", 0.551, 0.5898, 0.2594], ["H", 0.312, 0.0236, 0.1983], ["H", 0.3349, 0.3818, 0.2115], ["H", 0.8276, 0.0882, 0.9025], ["H", 0.7541, 0.9241, 0.9256], ["H", 0.3462, 0.3504, 0.8548], ["H", 0.9295, 0.2875, 0.8863]]}, "structure_after_r2scan": {"lattice_angstrom": [[10.97, 0.0, 0.0], [-5.485, 9.5, 0.0], [0.0, 0.0, 26.311]], "sites_fractional": [["W", 0.0962, 0.653, 0.0628], ["S", 0.7631, 0.3197, 0.0038], ["S", 0.7633, 0.3209, 0.1229], ["W", 0.2624, 0.986, 0.0629], ["S", 0.9295, 0.6533, 0.0033], ["S", 0.9302, 0.6539, 0.1228], ["W", 0.0958, 0.1527, 0.0632], ["S", 0.7625, 0.8202, 0.004], ["S", 0.7629, 0.8192, 0.123], ["W", 0.2631, 0.4867, 0.0631], ["S", 0.9288, 0.1527, 0.0046], ["S", 0.9296, 0.1531, 0.1235], ["W", 0.4293, 0.8194, 0.0631], ["S", 0.096, 0.4858, 0.0035], ["S", 0.0969, 0.4872, 0.1229], ["W", 0.43, 0.3203, 0.0631], ["S", 0.0962, 0.9868, 0.0031], ["S", 0.0957, 0.9863, 0.1224], ["W", 0.5957, 0.6527, 0.0633], ["S", 0.2628, 0.3197, 0.0034], ["S", 0.2628, 0.3196, 0.1225], ["W", 0.7621, 0.9865, 0.0639], ["S", 0.4297, 0.6531, 0.0034], ["S", 0.4295, 0.6531, 0.123], ["W", 0.5963, 0.1531, 0.0636], ["S", 0.263, 0.8197, 0.0031], ["S", 0.2626, 0.8187, 0.1222], ["W", 0.763, 0.4872, 0.0632], ["S", 0.4301, 0.1533, 0.0036], ["S", 0.4295, 0.1534, 0.1225], ["W", 0.93, 0.8202, 0.063], ["S", 0.5963, 0.4866, 0.0034], ["S", 0.5963, 0.4867, 0.123], ["W", 0.9299, 0.32, 0.0636], ["S", 0.5956, 0.9868, 0.0042], ["S", 0.5949, 0.9859, 0.1234], ["Al", 0.6211, 0.4639, 0.3182], ["O", 0.1741, 0.9254, 0.5856], ["Al", 0.2537, 0.1344, 0.7931], ["O", 0.6495, 0.4441, 0.3925], ["O", 0.6078, 0.0485, 0.3208], ["Al", 0.4837, 0.1646, 0.5209], ["O", 0.9644, 0.5358, 0.526], ["O", 0.2502, 0.6983, 0.782], ["Al", 0.5138, 0.3327, 0.7952], ["Al", 0.208, 0.8606, 0.3606], ["Al", 0.7084, 0.8206, 0.2957], ["Al", 0.0157, 0.1229, 0.3127], ["Al", 0.8062, 0.8531, 0.6862], ["O", 0.5263, 0.2718, 0.6638], ["O", 0.2216, 0.1099, 0.5], ["O", 0.3757, 0.4238, 0.2455], ["O", 0.0277, 0.3057, 0.7875], ["Si", 0.3522, 0.6702, 0.7461], ["Al", 0.37, 0.2716, 0.6816], ["O", 0.3467, 0.4833, 0.5186], ["Al", 0.2897, 0.5278, 0.4619], ["O", 0.6203, 0.5162, 0.7766], ["O", 0.0566, 0.3049, 0.6799], ["O", 0.8576, 0.7259, 0.378], ["O", 0.8534, 0.1549, 0.6022], ["Al", 0.0071, 0.7939, 0.6085], ["O", 0.4922, 0.2842, 0.301], ["O", 0.6145, 0.494, 0.5901], ["O", 0.5646, 0.7875, 0.343], ["O", 0.8096, 0.6091, 0.4732], ["O", 0.655, 0.7486, 0.8484], ["O", 0.0027, 0.0996, 0.3836], ["O", 0.4127, 0.9544, 0.6296], ["O", 0.9085, 0.4149, 0.6098], ["O", 0.9708, 0.8699, 0.6606], ["Al", 0.8154, 0.2742, 0.5691], ["O", 0.2376, 0.9555, 0.214], ["O", 0.2176, 0.335, 0.4474], ["Si", 0.9485, 0.6665, 0.5057], ["O", 0.8908, 0.1667, 0.2896], ["Al", 0.7263, 0.6122, 0.42], ["Al", 0.1991, 0.1009, 0.5785], ["Al", 0.1055, 0.2777, 0.3939], ["Si", 0.6326, 0.3081, 0.4259], ["O", 0.7798, 0.3398, 0.4506], ["O", 0.1092, 0.0185, 0.7536], ["Al", 0.5382, 0.9226, 0.3714], ["O", 0.4047, 0.1297, 0.8155], ["O", 0.8163, 0.0094, 0.6913], ["O", 0.9397, 0.9143, 0.4593], ["O", 0.7445, 0.992, 0.9037], ["O", 0.0242, 0.6558, 0.632], ["O", 0.7987, 0.5179, 0.3069], ["Al", 0.1354, 0.9737, 0.6925], ["Al", 0.9059, 0.4875, 0.6702], ["O", 0.1729, 0.3123, 0.3326], ["Al", 0.5432, 0.5771, 0.6238], ["O", 0.2419, 0.7133, 0.5618], ["O", 0.1714, 0.124, 0.285], ["O", 0.6804, 0.1732, 0.2382], ["Al", 0.1974, 0.9801, 0.2741], ["O", 0.8028, 0.2779, 0.6905], ["O", 0.0072, 0.365, 0.4009], ["Al", 0.2233, 0.4328, 0.6536], ["O", 0.501, 0.0626, 0.7228], ["Al", 0.3136, 0.8902, 0.5748], ["O", 0.6977, 0.828, 0.5201], ["O", 0.0764, 0.824, 0.306], ["O", 0.5589, 0.1728, 0.389], ["O", 0.0197, 0.5416, 0.725], ["O", 0.4592, 0.4159, 0.845], ["Al", 0.8672, 0.8708, 0.5218], ["O", 0.0229, 0.7697, 0.7941], ["Al", 0.9395, 0.6642, 0.3313], ["O", 0.1344, 0.5411, 0.4634], ["O", 0.686, 0.9272, 0.2526], ["Al", 0.9524, 0.3906, 0.4674], ["Al", 0.5485, 0.5962, 0.8175], ["Al", 0.3222, 0.3182, 0.3], ["O", 0.461, 0.4698, 0.3399], ["Si", 0.7282, 0.0813, 0.2733], ["O", 0.9057, 0.7429, 0.5527], ["Al", 0.1319, 0.5483, 0.3945], ["Al", 0.5912, 0.7821, 0.4699], ["Al", 0.8747, 0.1743, 0.6695], ["O", 0.6171, 0.0023, 0.8138], ["O", 0.5186, 0.2761, 0.471], ["O", 0.6417, 0.2405, 0.5618], ["O", 0.931, 0.2701, 0.5185], ["Al", 0.9854, 0.1709, 0.5601], ["O", 0.171, 0.2508, 0.5658], ["Al", 0.4731, 0.6145, 0.3691], ["O", 0.396, 0.2056, 0.5693], ["O", 0.588, 0.6554, 0.4257], ["Al", 0.2678, 0.2953, 0.5067], ["O", 0.6499, 0.6415, 0.2789], ["O", 0.4224, 0.7972, 0.7047], ["Al", 0.7098, 0.9243, 0.8383], ["O", 0.4072, 0.7169, 0.4876], ["O", 0.475, 0.6751, 0.6013], ["Al", 0.7185, 0.6045, 0.7243], ["O", 0.3682, 0.2697, 0.7479], ["O", 0.8809, 0.9227, 0.3203], ["Al", 0.071, 0.4103, 0.7368], ["O", 0.2483, 0.5265, 0.7124], ["O", 0.8195, 0.7819, 0.7452], ["O", 0.4563, 0.6359, 0.7748], ["O", 0.6695, 0.6777, 0.6715], ["O", 0.0874, 0.6626, 0.3665], ["Al", 0.9534, 0.918, 0.385], ["Al", 0.0225, 0.1833, 0.8297], ["Al", 0.1201, 0.9566, 0.4637], ["O", 0.357, 0.8673, 0.3978], ["O", 0.409, 0.9774, 0.5147], ["Al", 0.0701, 0.5643, 0.5841], ["O", 0.2237, 0.1235, 0.6534], ["Al", 0.5379, 0.0917, 0.7912], ["Al", 0.5034, 0.142, 0.3255], ["O", 0.8965, 0.9939, 0.8182], ["O", 0.1351, 0.9455, 0.3976], ["O", 0.3108, 0.5804, 0.3946], ["O", 0.7572, 0.4836, 0.6965], ["O", 0.1823, 0.4918, 0.5984], ["Al", 0.1134, 0.7139, 0.7572], ["O", 0.5858, 0.9228, 0.4366], ["Si", 0.3946, 0.9238, 0.6894], ["Al", 0.6525, 0.2801, 0.7095], ["Al", 0.3394, 0.6164, 0.5603], ["O", 0.638, 0.2805, 0.7763], ["O", 0.1826, 0.1904, 0.8382], ["O", 0.3796, 0.4217, 0.6531], ["O", 0.9556, 0.214, 0.8869], ["O", 0.9806, 0.0083, 0.562], ["Al", 0.4104, 0.8722, 0.4625], ["O", 0.098, 0.7942, 0.4852], ["Al", 0.5625, 0.3235, 0.5993], ["Al", 0.9546, 0.8828, 0.7884], ["O", 0.3326, 0.9967, 0.3182], ["O", 0.2236, 0.873, 0.7068], ["H", 0.7513, 0.2617, 0.2244], ["H", 0.5618, 0.596, 0.2592], ["H", 0.3192, 0.0286, 0.1973], ["H", 0.3349, 0.3891, 0.2127], ["H", 0.8365, 0.0948, 0.9026], ["H", 0.759, 0.9324, 0.9272], ["H", 0.3627, 0.3578, 0.8574], ["H", 0.9504, 0.2987, 0.8878]]}, "definitions": "The barrier for holes is the channel's valence edge less the insulator's, and that for electrons is the insulator's conduction edge less the channel's. By our own rule, the glass's valence edge passes over one filled level for every 20 anions, which in oxides usually puts it 0.2 to 0.7 eV under the highest, and with nitrogen can put it further. Its conduction edge passes over up to as many empty levels that are spread over fewer than ten atoms.", "run_times": ["r²SCAN and HSE06 on the channel in our DFT code, 2 runs (3 to 12 atoms): 22 to 28 s each on 16 vCPUs (AMD EPYC, Intel Xeon).", "melt, quench and vibrations of the glass with PET-MAD, 6 runs (125 atoms): 2,697 to 4,099 s each on 4 vCPUs (AMD EPYC).", "r²SCAN relaxation of the glass in our DFT code, 6 runs (125 atoms): 99 to 333 s each on 16 vCPUs (AMD EPYC, Intel Xeon).", "levels of the glass in our DFT code, once with HSE06 and twice with dielectric-dependent PBE0, 6 runs (125 atoms): 133 to 356 s each on 16 vCPUs (AMD EPYC, Intel Xeon).", "melt and quench of the film with PET-MAD, 16 runs (147 atoms): 881 to 2,013 s each on 4 vCPUs (Intel Xeon).", "relaxation of the sheet on the film with PET-MAD and D3, 16 runs (183 atoms): 630 to 2,398 s each on 4 vCPUs (AMD EPYC).", "r²SCAN+rVV10 relaxation of the stack in our DFT code, 16 runs (183 atoms): 53 to 1,229 s each on 16 vCPUs (AMD EPYC, Intel Xeon)."]}